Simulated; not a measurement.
{"formula": "Cs3Sb2Cl9", "space_group": "P-3m1", "property": "infrared spectrum", "method": {"name": "r²SCAN+rVV10, from the harmonic vibrations at Γ and the Born charges, with the response to a field in r²SCAN", "program": "dft", "known_error": "In our tests of r²SCAN on 200 measured infrared and Raman lines of 41 crystals, half of the frequencies were within 1.6% and nine in ten within 7%, soft ones worst, but no intensity was compared with a measurement."}, "notes": ["By symmetry, the optical modes are 4A1g + 5Eg, seen in Raman spectra alone; 6A2u + 8Eu, seen in infrared spectra alone; and 2A1u + A2g, seen in neither.", "Only a few kinds of bond are examined in naming a mode's motion, so it may also stretch others.", "The lines are at their harmonic, transverse frequencies. Stability away from Γ wasn't calculated. Intensities are areas, averaged over directions and for a mole of the formula as it's written. A relative one has the largest as 100, and is null where symmetry forbids the line. Brackets give the direction of the field that is absorbed. Only the main shares of the kinetic energy are given.", "The values leave out spin–orbit coupling.", "The remaining notes are on the crystal's structure and ground state.", "The gap of a halide in r²SCAN+rVV10 is typically 25 to 35% too narrow, by our tests.", "With spin–orbit coupling a gap in r²SCAN+rVV10 is usually too narrow, so it needn't be nearer the real one than the gap without."], "values": {"infrared_active_lines": 14, "strongest_line_cm-1": 167, "its_intensity_km_per_mol": 1760, "total_intensity_km_per_mol": 3534, "highest_polar_longitudinal_frequency_cm-1": 292, "lines": [{"frequency_cm-1": 35, "symmetry": "A2u (∥ c)", "relative_intensity": 0, "raman_active": false, "kinetic_energy": "Cs 91%"}, {"frequency_cm-1": 37, "symmetry": "Eu (⊥ c)", "relative_intensity": 2, "raman_active": false, "kinetic_energy": "Cl 58%, Cs 42%"}, {"frequency_cm-1": 41, "symmetry": "Eg", "relative_intensity": null, "raman_active": true, "kinetic_energy": "Cs 76%, Cl 18%"}, {"frequency_cm-1": 43, "symmetry": "A1u", "relative_intensity": null, "raman_active": false, "kinetic_energy": "Cl 100%"}, {"frequency_cm-1": 47, "symmetry": "A1g", "relative_intensity": null, "raman_active": true, "kinetic_energy": "Cs 93%"}, {"frequency_cm-1": 51, "symmetry": "Eu (⊥ c)", "relative_intensity": 0, "raman_active": false, "kinetic_energy": "Cs 57%, Cl 43%"}, {"frequency_cm-1": 54, "symmetry": "Eu (⊥ c)", "relative_intensity": 7, "raman_active": false, "kinetic_energy": "Cs 56%, Sb 24%, Cl 20%"}, {"frequency_cm-1": 55, "symmetry": "Eg", "relative_intensity": null, "raman_active": true, "kinetic_energy": "Cl 73%, Cs 21%"}, {"frequency_cm-1": 58, "symmetry": "A2u (∥ c)", "relative_intensity": 4, "raman_active": false, "kinetic_energy": "Cs 65%, Cl 18%, Sb 16%"}, {"frequency_cm-1": 63, "symmetry": "A2g", "relative_intensity": null, "raman_active": false, "kinetic_energy": "Cl 100%"}, {"frequency_cm-1": 82, "symmetry": "Eu (⊥ c)", "relative_intensity": 0, "raman_active": false, "kinetic_energy": "Cl 98%"}, {"frequency_cm-1": 83, "symmetry": "A1u", "relative_intensity": null, "raman_active": false, "kinetic_energy": "Cl 100%"}, {"frequency_cm-1": 93, "symmetry": "A1g", "relative_intensity": null, "raman_active": true, "kinetic_energy": "Cl 53%, Sb 40%"}, {"frequency_cm-1": 96, "symmetry": "Eu (⊥ c)", "relative_intensity": 0, "raman_active": false, "kinetic_energy": "Cl 91%"}, {"frequency_cm-1": 103, "symmetry": "Eg", "relative_intensity": null, "raman_active": true, "kinetic_energy": "Cl 55%, Sb 43%"}, {"frequency_cm-1": 106, "symmetry": "A2u (∥ c)", "relative_intensity": 2, "raman_active": false, "kinetic_energy": "Cl 87%"}, {"frequency_cm-1": 118, "symmetry": "Eu (⊥ c)", "relative_intensity": 1, "raman_active": false, "kinetic_energy": "Cl 100%"}, {"frequency_cm-1": 124, "symmetry": "Eg", "relative_intensity": null, "raman_active": true, "kinetic_energy": "Cl 80%, Sb 19%"}, {"frequency_cm-1": 127, "symmetry": "A2u (∥ c)", "relative_intensity": 0, "raman_active": false, "kinetic_energy": "Cl 95%"}, {"frequency_cm-1": 143, "symmetry": "A1g", "relative_intensity": null, "raman_active": true, "kinetic_energy": "Cl 64%, Sb 35%"}, {"frequency_cm-1": 167, "symmetry": "Eu (⊥ c)", "relative_intensity": 100, "raman_active": false, "kinetic_energy": "Cl 70%, Sb 30%", "motion": "stretches Sb–Cl"}, {"frequency_cm-1": 194, "symmetry": "A2u (∥ c)", "relative_intensity": 54, "raman_active": false, "kinetic_energy": "Cl 67%, Sb 32%", "motion": "stretches Sb–Cl"}, {"frequency_cm-1": 248, "symmetry": "Eg", "relative_intensity": null, "raman_active": true, "kinetic_energy": "Cl 74%, Sb 26%", "motion": "stretches Sb–Cl"}, {"frequency_cm-1": 257, "symmetry": "Eu (⊥ c)", "relative_intensity": 25, "raman_active": false, "kinetic_energy": "Cl 89%", "motion": "stretches Sb–Cl"}, {"frequency_cm-1": 278, "symmetry": "A2u (∥ c)", "relative_intensity": 5, "raman_active": false, "kinetic_energy": "Cl 97%", "motion": "stretches Sb–Cl"}, {"frequency_cm-1": 300, "symmetry": "A1g", "relative_intensity": null, "raman_active": true, "kinetic_energy": "Cl 80%, Sb 20%", "motion": "stretches Sb–Cl"}]}, "structure": {"cell": {"a": 7.497, "c": 9.231}, "sites": [["Cs", "1a", 0, 0, 0], ["Cs", "2d", "1/3", "2/3", 0.3311], ["Sb", "2d", "1/3", "2/3", 0.8094], ["Cl", "3e", 0.5, 0, 0], ["Cl", "6i", 0.1714, 0.8286, 0.6611]], "relaxed_in": "r²SCAN+rVV10", "starting_structure": "a calculated one from the Materials Project"}, "ground_state": {"method": "r²SCAN+rVV10", "program": "dft", "energy_above_hull_meV_per_atom": 0, "magnetic_order": "none"}, "notes_on_the_results": {"notes": ["The Born charges, as means over directions and each element's atoms, are 1.30 for Cs, 4.41 for Sb and −1.42 for Cl. A line's dipole needn't follow from the mean Born charges, since their principal values run from 0.91 to 1.51 for Cs and from −3.59 to −0.60 for Cl."]}, "run_times": {"this_property": ["r²SCAN+rVV10 finite-difference Γ-point phonons with their ground state (14 atoms, 36 k-points): 70 s on 16 vCPUs (Intel Xeon).", "r²SCAN DFPT permittivity and Born charges with their ground state (14 atoms, 36 k-points, further k-points of its own for the field's response): 12 s on 16 vCPUs (AMD EPYC).", "Together these used 22 vCPU-minutes."]}}